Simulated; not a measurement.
{"formula": "CeIrH6", "space_group": "R-3m", "property": "band gap", "method": {"name": "HSE06, without phonons or spin–orbit coupling", "program": "dft", "known_error": "We have no test on such magnets, and in our tests on 44 magnetic insulators of 3d metals HSE06 missed the measured gap by 0.7 eV on average."}, "notes": ["The least direct gap is taken within one spin.", "Spin–orbit coupling, which is left out, splits a partly filled f shell, and may change this gap markedly.", "Coordinates of k are in the reciprocal axes of the conventional cell.", "The remaining notes are on the crystal's structure and ground state.", "r²SCAN leaves the 4f electron of trivalent Ce at the Fermi level, which can make an insulator a metal. A partly filled 4f shell has several states in r²SCAN, and a calculation can end in one that is up to 0.1 eV per atom above the lowest.", "r²SCAN can choose the wrong magnetic order, or give one to a crystal that really has none."], "caution": "The crystal's structure or ground state is in some doubt; see the notes after the results.", "structure": {"cell": {"a": 4.625, "c": 11.838}, "sites": [["Ce", "3a", 0, 0, 0], ["Ir", "3b", 0, 0, 0.5], ["H", "18h", 0.1609, 0.8391, 0.2433]], "relaxed_in": "r²SCAN", "starting_structure": "a calculated one from the Open Quantum Materials Database"}, "values": {"band_gap_eV": 3.36, "gap_type": "indirect", "valence_top_at": "Γ", "conduction_bottom_at": "zone-boundary point k = (0, 0.5, 1)", "least_direct_gap_eV": 3.72, "least_direct_gap_at": "zone-boundary point k = (0, 0.5, 1)", "band_gap_with_spin_orbit_eV": null}, "ground_state": {"method": "r²SCAN", "program": "dft", "energy_above_hull_meV_per_atom": 0, "band_gap_eV": 0.91, "band_gap_with_spin_orbit_eV": 0.85, "magnetic_order": "ferromagnetic", "kind_of_order_is_decided_in_this_method": false}, "notes_on_the_results": {"notes": ["Both edges belong to the majority spin.", "HSE06 with spin–orbit coupling isn't set up here for magnets. The change that the coupling makes in r²SCAN would leave a gap of 3.30 eV, but what it does to this partly filled shell there needn't hold in HSE06.", "The remaining notes are on the crystal's structure and ground state.", "The magnetic order is undecided, since the lowest states are too close to rank with confidence."]}, "run_times": {"this_property": ["HSE06 single point with band energies (8 atoms, 98 k-points, bands at 4 k-points, spin-polarised): 39 s on 16 vCPUs (AMD EPYC)."]}}